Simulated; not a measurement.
{"formula": "HfNbCoSi2", "space_group": "C2/m", "property": "Bader charges", "method": {"name": "r²SCAN, with Bader's analysis of the density", "program": "our DFT code", "known_error": "In our tests on over 100 crystals, our DFT code's and VASP's mean charges of an element differed by 0.01 e in the median, and by about 0.3 e at most, in perchlorates, where our DFT code's match a calculation with all the electrons."}, "notes": ["Sites are numbered by element in the order of the structure's list, and are given only where an element's atoms differ by 0.05 e or more.", "A Bader charge is not an oxidation state: in a salt it's usually smaller, and in an alloy it also counts how the atoms share the space.", "Our own script averages the atoms' charges, and gives any maximum of the density on a bond between two like atoms of a non-metal or metalloid to those atoms.", "Electrons between the atoms, as in an electride, count as an atom's unless the density has a maximum there.", "The values leave out spin–orbit coupling.", "The remaining notes are on the crystal's structure and ground state.", "r²SCAN puts the magnetic metals Cr, Fe and Co too low in energy beside many of their compounds, so one that has been made can seem unstable, most of all where that element is among its competing phases.", "r²SCAN can give a metal moments that are too large, or that the real one lacks, and can choose the wrong order."], "structure": {"cell": {"a": 9.552, "b": 3.851, "c": 9.203, "beta": 119.13}, "sites": [["Hf", "4i", 0.0055, 0, 0.1783], ["Nb", "4i", 0.1873, 0, 0.5972], ["Co", "4i", 0.2788, 0, 0.1285], ["Si", "4i", 0.3528, 0, 0.9248], ["Si", "4i", 0.4827, 0, 0.6187]], "relaxed_in": "r²SCAN", "starting_structure": "a calculated one from the Open Quantum Materials Database"}, "values": {"mean_charges_e": {"Hf": 1.59, "Nb": 0.92, "Co": -0.83, "Si": -0.84}, "charges_of_unlike_sites_e": {"Si1": -0.54, "Si2": -1.14}, "mean_basin_volumes_Å3": {"Hf": 13.0, "Nb": 15.7, "Co": 13.3, "Si": 16.0}}, "ground_state": {"method": "r²SCAN", "program": "our DFT code", "energy_above_hull_meV_per_atom": 27, "magnetic_order": "antiferromagnetic"}, "run_times": {"this_property": ["Our DFT code, r²SCAN single point with Bader charges (20 atoms, 320 k-points, spin-polarised): 2.8 min on 16 vCPUs (AMD EPYC)."]}}